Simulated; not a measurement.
{"formula": "CuRhO3", "space_group": "Cmmm", "property": "magnetic ground state among collinear orders", "method": {"name": "r²SCAN", "program": "dft", "known_error": "On oxides and halides that come out as metals without a U in our tests, it told rightly whether a magnet has a net moment or is an antiferromagnet in 25 of 44, and gave moments to 32 of 38 that have no magnetic order. Its competing phases and elements may have used any of our builds. Put on one zero, their energies agreed within 0.13 meV per atom in nine of ten, but about one magnetic run in fifty ended in another state."}, "notes": ["The moments are spins alone, and a site's is that within a sphere whose radius is about 0.4 of its atom's shortest bond.", "A label such as Cu1 counts that element's sites, in the structure's order.", "r²SCAN binds monovalent Cu in oxides too weakly against divalent Cu and the metal, by about 0.1 eV for each Cu atom in our test against measurement. So it makes Cu₂O unstable against CuO and Cu, though the real one is stable.", "Without a U, r²SCAN can turn an insulating oxide or halide with moments into a metal.", "r²SCAN can give a metal moments that are too large, or that the real one lacks, and can choose the wrong order."], "caution": "Some of these results are doubtful; see the notes after them.", "values": {"magnetic_order": "ferromagnetic", "kind_of_order_is_decided_in_this_method": false, "net_moment_μB_per_formula_unit": 0.79, "magnetisation_T": 0.18, "site_moments_μB": {"Cu1": 0.58, "Cu2": -0.05, "Rh": 0.2, "O1": 0.12, "O2": 0.07}, "spin_polarisation_at_fermi_level_percent": -71, "list_of_orders": [{"order": "spins opposed in none of the Cu1–Cu1 pairs at 3.05 Å, all of the Cu1–Rh pairs at 3.35 Å and none of the Cu1–Cu1 pairs at 5.97 Å", "energy_meV_per_magnetic_atom": -1.7}, {"order": "parallel spins", "energy_meV_per_magnetic_atom": 0}, {"order": "parallel spins (0.2 μB on only half of the Rh)", "energy_meV_per_magnetic_atom": 13.7}, {"order": "spins opposed in all of the Cu1–Cu1 pairs at 3.05 Å, half of the Cu1–Rh pairs at 3.35 Å and none of the Cu1–Cu1 pairs at 5.97 Å", "energy_meV_per_magnetic_atom": 16.4}]}, "structure": {"cell": {"a": 7.037, "b": 9.651, "c": 3.055}, "sites": [["Cu", "2a", 0, 0, 0], ["Cu", "2b", 0.5, 0, 0], ["Rh", "4f", 0.25, 0.25, 0.5], ["O", "4j", 0, 0.1405, 0.5], ["O", "8p", 0.1882, 0.3705, 0]], "relaxed_in": "r²SCAN", "starting_structure": "a calculated one from the Alexandria database"}, "ground_state": {"method": "r²SCAN", "program": "dft", "energy_above_hull_meV_per_atom": 46}, "notes_on_the_results": {"notes": ["By their coarse meshes of k-points, the list's energies can be several meV off.", "The polarisation is averaged over about 0.1 eV, and is negative since it favours the minority spin.", "The magnetic order is undecided, since the lowest states are too close to rank with confidence. One of them has opposed spins and no net moment, and the values are for another.", "This is the lowest state found from 11 collinear starts. The list's distances and energies, per magnetic atom, are from rougher runs with fewer k-points, on the structure relaxed from parallel spins. With the two compared states relaxed and with the full k-points, the lowest of them no longer lies lower. The list leaves out further states, from +28 up. The atoms that count as magnetic here are half of the Cu."]}}